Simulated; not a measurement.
{"formula": "V3Co", "space_group": "Pm-3n", "property": "electron–phonon coupling and superconductivity", "method": {"name": "Harmonic phonons and their coupling to the electrons by linear response in r²SCAN, without spin–orbit coupling, and then the isotropic Eliashberg equations, with an assumed μ* of 0.13, the conventional value (arXiv:cond-mat/9604124), which we take at the phonons' root mean square energy", "program": "dft", "known_error": "In our tests on 39 superconductors it gave 0.3 to 5.5 times the measured transition temperature, and typically 1.3 times, on 20 its λ was typically 1.5 times the value inferred from experiment, and a few metals that hardly superconduct, or don't, got transitions of up to 12 K."}, "notes": ["The mesh of phonons stands for a supercell 14 Å wide. The electrons' smearing of 0.4 eV, with which the phonons were calculated, can hide a weak charge-density wave. For the sums over the Fermi surface, the phonons and their coupling were interpolated onto a much denser mesh.", "A transition temperature of zero means that none was found down to 0.1 K."], "caution": "Some of these results are doubtful; see the notes after them.", "values": {"electron_phonon_coupling_lambda": 0.27, "lambda_by_the_element_that_moves": {"V": 0.18, "Co": 0.08}, "three_lowest_branches_share_of_lambda_percent": 12, "most_strongly_coupled_share_of_the_zone_that_gives_half_of_lambda_percent": 48, "superconducting_temperature_K": 0.0, "superconducting_temperature_at_other_mu_star_K": {"0.10": 0, "0.16": 0}, "superconducting_temperature_anisotropic_K": 0.0, "sommerfeld_coefficient_with_phonon_enhancement_mJ_per_K2_per_mol_of_formula_units": 5.9, "states_of_both_spins_at_fermi_level_per_eV_per_atom": 0.49, "plasma_energy_eV": 3.5, "root_mean_square_fermi_speed_1e6_m_per_s": 0.35, "coupling_weighted_logarithmic_mean_phonon_energy_meV": 26, "coupling_weighted_root_mean_square_phonon_energy_meV": 28, "lambda_times_mean_square_phonon_energy_meV2": 210, "phonon_energy_below_which_half_of_lambda_lies_meV": 26, "highest_phonon_energy_meV": 46}, "structure": {"cell": {"a": 4.616}, "sites": [["V", "6c", 0.25, 0, 0.5], ["Co", "2a", 0, 0, 0]], "relaxed_in": "r²SCAN", "starting_structure": "a calculated one from the Materials Project"}, "ground_state": {"method": "r²SCAN", "program": "dft", "energy_above_hull_meV_per_atom": 0, "magnetic_order": "none"}, "notes_on_the_results": {"notes": ["With an eighth of the points on the mesh for the Fermi surface, λ comes out 1% lower. The full mesh's density of states is within 3% of the converged one. The phonons' own mesh wasn't refined. The phonons were calculated directly at none of the wavevectors that would double the primitive cell, so an instability there could be missed."]}, "run_times": {"this_property": ["r²SCAN single point, 2 runs (8 atoms): 4 s (5×5×5 k-mesh) and 10 s (11×11×11 k-mesh) on 4 vCPUs (Intel Xeon).", "r²SCAN relaxation (8 atoms, 500 k-points, 4 steps): 9 s on 4 vCPUs (Intel Xeon).", "r²SCAN DFPT electron–phonon coupling with its ground state, Boltzmann resistivity and Eliashberg equations (8 atoms, 6×6×6 k-mesh, 3×3×3 q-mesh, 18×18×18 fine k- and q-mesh): 9.9 min on 16 vCPUs (Intel Xeon).", "Together these used 2.7 vCPU-hours."]}}